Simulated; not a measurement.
{"formula": "Ni0.492Al0.508", "space_group": "Fm-3m", "property": "random alloy", "of": {"alloy": "Ni1-xAlx", "x": 0.508}, "method": {"name": "r²SCAN on a special quasirandom cell of 63 atoms, at 0 K and without the entropy of mixing", "program": "The DFT code, and icet 4.0 for the arrangement", "known_error": "In our tests on eight alloys of two metals, the mixing energy missed the measured or fitted one by 17 meV per atom on average, and by 48 in Cu–Au."}, "notes": ["The cell's spins were started in the ferromagnetic order that was found for Ni. No other start was tried, so a lower state may exist, and a real alloy's spins may be disordered. The mixing energy is taken from each end member's own lowest state, which for Al has no moments.", "The distances are means over each shared site's 12 nearest atoms.", "The formation energy is relative to fcc Al and ferromagnetic fcc Ni.", "Our list of phases has no other structure of this formula, so none was compared."], "values": {"mixing_energy_meV_per_atom": -378.1, "interaction_parameter_eV_per_shared_site": -1.513, "formation_energy_eV_per_atom": -0.378, "net_spin_moment_μB_per_atom": 0.0, "density_g_per_cm3": 5.76, "volume_Å3_per_atom": 12.28, "volume_above_vegards_law_percent": -6.0, "mean_nearest_neighbour_distances_Å": {"Ni–Ni": 2.62, "Ni–Al": 2.53, "Al–Al": 2.71}}, "structure": {"cell": {"a": 3.663}, "sites": [[{"Ni": 0.492, "Al": 0.508}, "4a", 0, 0, 0]], "relaxed_in": "r²SCAN", "starting_structure": "one between the relaxed Ni and Al, both begun in the structure of Ni, which is a measured one from the Crystallography Open Database"}, "ground_state": {"method": "r²SCAN", "program": "dft", "energy_above_hull_meV_per_atom": 296}, "notes_on_the_results": {"notes": ["Among measured and predicted phases the hull is of NiAl (Pm-3m) and Ni3Al4 (Ia-3d), and lies 674 meV per atom below the end members in this structure, from which the mixing energy is taken.", "The mixing energy takes the end members on their usual meshes, and would be −378.0 meV per atom with them on the cell's own k-points. In our tests on small cells of metals, the k-points left errors of up to 4 meV per atom in the mixing energy.", "The cell ended with next to no moment.", "The structure is the supercell's average, in Ni's symmetry, and the atoms lie up to 0.37 Å from its sites. A learned potential took the relaxation's first steps, and DFT finished it."]}, "run_times": {"this_property": ["r²SCAN single point, 15 runs: from 1 s (1 atom, 9×9×9 k-mesh, spin-polarised) to 2.2 min (1 atom, 9,450 k-points, spin-polarised) on 4 vCPUs, summing to 3.6 min.", "r²SCAN single point (63 atoms, 150 k-points): 25 min on 16 vCPUs (AMD EPYC).", "r²SCAN relaxation, 7 runs: from 1 s (1 atom, 13×13×13 k-mesh, 2 steps) to 24 s (2 atoms, 4,000 k-points, spin-polarised, 5 steps) on 4 vCPUs, summing to 63 s.", "r²SCAN relaxation, 3 runs (spin-polarised, 5 steps): from 27 s (2 atoms, 10,976 k-points) to 70 min (63 atoms, 4×4×4 k-mesh) on 16 vCPUs, summing to 2.2 h.", "r²SCAN single point with band energies, 2 runs (1 atom): 1 s (14×14×14 k-mesh, bands at 376 k-points) and 10 s (27×27×27 k-mesh, bands at 572 k-points, spin-polarised) on 4 vCPUs.", "The learned potential PET-MAD, first guess at the structure, which DFT may not use (1 atom): 12 s on 4 vCPUs (Intel Xeon).", "The learned potential PET-OMat, relaxations of the shaken end members, with the choice of their supercell (63 atoms): 40 s on 4 vCPUs (Intel Xeon).", "icet and the learned potential PET-OMat, search for a special quasirandom structure, and its relaxation to start DFT from (63 atoms): 35 s on 4 vCPUs (Intel Xeon).", "Together these used 42 vCPU-hours.", "Its runs, timed or not, include those on its pure end members."]}}